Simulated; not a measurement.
{"material": "LaScO₃/PbZrO₃ on PbZrO₃(001)", "family": "junctions of perovskite oxides", "design": {"substrate": "PbZrO3", "face": "001", "first": "LaScO3", "second": "PbZrO3"}, "junction": "LaScO₃/PbZrO₃ on PbZrO₃(001)", "structure": "perovskite", "substrate": "PbZrO₃", "face": "(001)", "method": {"program": "dft", "version": "0.2.0 for most permittivities and relaxations of superlattices", "settings": "PAW at 520 eV. Each layer is relaxed in r²SCAN as a strained bulk crystal. Its band edges are those of a dielectric-dependent hybrid, which is PBE0 with its share of exact exchange set once to the inverse of the layer's electronic permittivity in r²SCAN. r²SCAN adds the shifts from a finer k-mesh and from spin–orbit coupling. The potentials at the atoms of an r²SCAN superlattice line up the two layers, whose middles are held while the interfaces relax, and the barriers are the mean of its two interfaces'."}, "check_against_measurements": {"summary": "The barrier for holes was compared with five measured junctions (Schafranek et al., 2011; Treske et al., 2015; Baniecki et al., 2017; Kim et al., 2019; Hoffmann et al., 2026), which are too few for a verdict. Two of the five are photoemission values that their authors think 0.3 and 0.4 eV too small, and two more junctions were left out since laboratories disagree. Its mean error was 0.58 eV in a value, more than the measured values' mean size of 0.34 eV, and 0.43 eV in a change between two junctions, which beats predicting no change (0.73 eV) only through one of the five. Two barriers calculated as 1.1 eV were measured as 0.16 and 0.30 eV, and one calculated as −0.54 eV as 0.15 eV. HSE06, which hadn't been chosen beforehand, did better on the same five, with 0.37 eV in a value and 0.16 eV in a change. The barrier for electrons did worse than predicting no change, with a mean error of 1.2 eV on six junctions, whose values were derived from valence offsets and gaps, or from tunnelling fits that their authors call underestimates (Kim et al., 2017 and 2019; Cho et al., 2021). Alloys and the gaps are unchecked.", "properties": {"barrier for holes": {"bar": "missed, with too few cases, an error in a change of 0.43 eV, against a bar of 0.35 and 0.73 for predicting no change, and an error in a value of 0.58 eV, against a bar of 0.17", "least_change_taken_as_resolved": "0.75 eV"}}, "failed": {"barrier for electrons": "an error in a change of 0.83 eV, against a bar of 0.13 and 0.27 for predicting no change"}}, "warnings": "An alloy is one small ordered cell, the interfaces are undoped, and the atoms don't vibrate. Whether a layer could be grown, or would relax its strain, separate or take another structure, is untested. Each bulk layer keeps a centre of inversion, so a ferroelectric is calculated unpolarised. The superlattice's free planes can polarise. In five junctions with a titanate, barring their moves in the plane changed the r²SCAN line-up by up to 0.05 eV. Relaxed in the DFT code's r²SCAN, eleven alloys' lattice constants lay from 0.1% below to 0.8% above the interpolated ones, so an alloy's strains can be out by that much. Two B cations in equal amounts are in rock-salt order, whose gap may be far from a random alloy's. The layers share an AO plane at one interface and a BO₂ plane at the other, and the barriers are the mean of the two. Those planes leave no charge even where the cations' valences differ, so any electron gas is left out.", "definitions": "The barrier for electrons is the second layer's conduction edge less the first's, and that for holes is the first's valence edge less the second's. Of the four methods, the last is the result, and the only one that the check against measurements speaks of. The substrate only sets the lattice in the plane. Strain is positive under tension, against a lattice that in an alloy is interpolated linearly between calculated ones.", "barriers_from_the_first_layer_into_the_second_eV": {"r²SCAN": {"electrons": -0.85, "holes": -0.346}, "HSE06": {"electrons": -1.351, "holes": -0.59}, "dielectric-dependent hybrid": {"electrons": -1.442, "holes": -0.776}, "that hybrid with spin–orbit coupling": {"electrons": -1.789, "holes": -0.754}}, "calculated_alignment": "straddling (type I)", "layers": [{"material": "LaScO₃", "is_an_ordered_model_of_an_alloy": false, "strains_along_the_cell_vectors_in_the_plane_percent": [1.97, 1.97], "principal_strains_in_the_plane_percent": [1.97, 1.97], "strain_along_the_growth_percent": -1.61, "mean_bonds_A": {"Sc–O": 2.124}, "mean_B_O_B_angles_degrees": {"in the plane": 149.8, "across the plane": 145.1}, "electronic_permittivity_r2scan": 4.63, "share_of_exact_exchange": 0.216, "orbitals_of_the_edges_r2scan": {"valence": {"O 2p": 0.976, "La 5p": 0.006, "La 5d": 0.009}, "conduction": {"O 2p": 0.02, "Sc 3d": 0.629, "La 5d": 0.094, "La 4f": 0.256}}, "gap_eV": {"r²SCAN": 4.316, "HSE06": 5.646, "dielectric-dependent hybrid": 6.043, "that hybrid with spin–orbit coupling": 6.038}, "structure_before_relaxing_A": {"symbols": ["O", "O", "O", "O", "O", "O", "O", "O", "O", "O", "O", "O", "Sc", "Sc", "Sc", "Sc", "La", "La", "La", "La"], "cell": [[5.846, 0.0, 0.0], [0.0, 5.846, 0.0], [0.0, 0.0, 8.012611]], "positions": [[1.31535, 1.60765, -0.200332], [4.23835, 1.31535, 0.200332], [1.60765, 4.53065, -0.200332], [4.53065, 4.23835, 0.200332], [0.292275, 0.0, 2.003153], [2.630725, 2.923, 2.003153], [1.31535, 1.60765, 4.206638], [4.23835, 1.31535, 3.805973], [1.60765, 4.53065, 4.206638], [4.53065, 4.23835, 3.805973], [-0.292275, 0.0, 6.009458], [3.215275, 2.923, 6.009458], [0.0, 0.0, 0.0], [2.923, 2.923, 0.0], [0.0, 0.0, 4.006305], [2.923, 2.923, 4.006305], [2.923, 0.0, 2.003153], [0.0, 2.923, 2.003153], [2.923, 0.0, 6.009458], [0.0, 2.923, 6.009458]]}, "structure_after_relaxing_A": {"symbols": ["O", "O", "O", "O", "O", "O", "O", "O", "O", "O", "O", "O", "Sc", "Sc", "Sc", "Sc", "La", "La", "La", "La"], "cell": [[5.846, 0.0, 0.0], [0.0, 5.846, 0.0], [0.0, 0.0, 7.976553]], "positions": [[1.203267, 1.731593, 7.561312], [4.126267, 1.191407, 0.415241], [1.719733, 4.654593, 7.561312], [4.642733, 4.114407, 0.415241], [0.592201, 0.203956, 1.994138], [2.330799, 3.126956, 1.994138], [1.203267, 1.731593, 4.403517], [4.126267, 1.191407, 3.573036], [1.719733, 4.654593, 4.403517], [4.642733, 4.114407, 3.573036], [5.253799, -0.203956, 5.982415], [3.515201, 2.719044, 5.982415], [0.0, 0.0, -0.0], [2.923, 2.923, -0.0], [0.0, 0.0, 3.988277], [2.923, 2.923, 3.988277], [2.96882, -0.24812, 1.994138], [-0.04582, 2.67488, 1.994138], [2.87718, 0.24812, 5.982415], [0.04582, 3.17112, 5.982415]]}}, {"material": "PbZrO₃", "is_an_ordered_model_of_an_alloy": false, "strains_along_the_cell_vectors_in_the_plane_percent": [0.0, 0.0], "principal_strains_in_the_plane_percent": [0.0, 0.0], "strain_along_the_growth_percent": -0.1, "mean_bonds_A": {"Zr–O": 2.107}, "mean_B_O_B_angles_degrees": {"in the plane": 157.4, "across the plane": 157.4}, "electronic_permittivity_r2scan": 5.93, "share_of_exact_exchange": 0.169, "orbitals_of_the_edges_r2scan": {"valence": {"O 2p": 0.764, "Pb 6s": 0.226, "Pb 6p": 0.005}, "conduction": {"O 2s": 0.13, "O 2p": 0.056, "Zr 4s": 0.01, "Zr 5s": 0.012, "Zr 4d": 0.181, "Pb 6p": 0.611}}, "gap_eV": {"r²SCAN": 3.12, "HSE06": 3.706, "dielectric-dependent hybrid": 3.826, "that hybrid with spin–orbit coupling": 3.495}, "structure_before_relaxing_A": {"symbols": ["O", "O", "O", "O", "O", "O", "O", "O", "O", "O", "O", "O", "Zr", "Zr", "Zr", "Zr", "Pb", "Pb", "Pb", "Pb"], "cell": [[5.846, 0.0, 0.0], [0.0, 5.846, 0.0], [0.0, 0.0, 8.267]], "positions": [[1.31535, 1.60765, -0.206687], [4.23835, 1.31535, 0.206687], [1.60765, 4.53065, -0.206687], [4.53065, 4.23835, 0.206687], [0.292283, 0.0, 2.06675], [2.630717, 2.923, 2.06675], [1.31535, 1.60765, 4.340187], [4.23835, 1.31535, 3.926813], [1.60765, 4.53065, 4.340187], [4.53065, 4.23835, 3.926813], [-0.292283, 0.0, 6.20025], [3.215283, 2.923, 6.20025], [0.0, 0.0, 0.0], [2.923, 2.923, 0.0], [0.0, 0.0, 4.1335], [2.923, 2.923, 4.1335], [2.923, 0.0, 2.06675], [0.0, 2.923, 2.06675], [2.923, 0.0, 6.20025], [0.0, 2.923, 6.20025]]}, "structure_after_relaxing_A": {"symbols": ["O", "O", "O", "O", "O", "O", "O", "O", "O", "O", "O", "O", "Zr", "Zr", "Zr", "Zr", "Pb", "Pb", "Pb", "Pb"], "cell": [[5.846, 0.0, 0.0], [0.0, 5.846, 0.0], [0.0, 0.0, 8.258414]], "positions": [[1.268742, 1.652184, 7.945999], [4.191742, 1.270816, 0.312415], [1.654258, 4.575184, 7.945999], [4.577258, 4.193816, 0.312415], [0.409885, 0.046191, 2.064603], [2.513115, 2.969191, 2.064603], [1.268742, 1.652184, 4.441622], [4.191742, 1.270816, 3.816792], [1.654258, 4.575184, 4.441622], [4.577258, 4.193816, 3.816792], [5.436115, -0.046191, 6.19381], [3.332885, 2.876809, 6.19381], [0.0, -0.0, 0.0], [2.923, 2.923, 0.0], [0.0, -0.0, 4.129207], [2.923, 2.923, 4.129207], [2.966443, -0.073087, 2.064603], [-0.043443, 2.849913, 2.064603], [2.879557, 0.073087, 6.19381], [0.043443, 2.996087, 6.19381]]}}], "superlattice": {"thicknesses_A": {"LaScO₃": 21.9, "PbZrO₃": 26.8}, "atoms_held": [1, 3, 6, 8, 11, 14, 17, 20, 23, 26, 29, 31, 34, 36, 39, 42, 45, 48, 51, 53, 56, 59, 63, 66, 70, 73, 76, 79, 82, 85, 89, 92, 95, 98, 102, 105, 108, 111, 115, 118], "structure_before_relaxing_A": {"symbols": ["O", "O", "O", "O", "O", "O", "O", "O", "O", "O", "O", "O", "O", "O", "O", "O", "O", "O", "O", "O", "O", "O", "O", "O", "O", "O", "O", "O", "O", "O", "O", "O", "O", "Sc", "Sc", "Sc", "Sc", "Sc", "Sc", "Sc", "Sc", "Sc", "Sc", "Sc", "La", "La", "La", "La", "La", "La", "La", "La", "La", "La", "La", "O", "O", "O", "O", "O", "O", "O", "O", "O", "O", "O", "O", "O", "O", "O", "O", "O", "O", "O", "O", "O", "O", "O", "O", "O", "O", "O", "O", "O", "O", "O", "O", "O", "O", "O", "O", "O", "O", "O", "Zr", "Zr", "Zr", "Zr", "Zr", "Zr", "Zr", "Zr", "Zr", "Zr", "Zr", "Zr", "Zr", "Pb", "Pb", "Pb", "Pb", "Pb", "Pb", "Pb", "Pb", "Pb", "Pb", "Pb", "Pb", "Pb"], "cell": [[5.846, 0.0, 0.0], [0.0, 5.846, 0.0], [0.0, 0.0, 48.775366]], "positions": [[1.203267, 1.731593, 48.360125], [1.203267, 1.731593, 7.561312], [1.203267, 1.731593, 15.537865], [4.126267, 1.191407, 8.391794], [4.126267, 1.191407, 16.368347], [1.719733, 4.654593, 48.360125], [1.719733, 4.654593, 7.561312], [1.719733, 4.654593, 15.537865], [4.642733, 4.114407, 8.391794], [4.642733, 4.114407, 16.368347], [0.592201, 0.203956, 1.994138], [0.592201, 0.203956, 9.970691], [0.592201, 0.203956, 17.947244], [2.330799, 3.126956, 1.994138], [2.330799, 3.126956, 9.970691], [2.330799, 3.126956, 17.947244], [1.203267, 1.731593, 4.403517], [1.203267, 1.731593, 12.38007], [1.203267, 1.731593, 20.356623], [4.126267, 1.191407, 3.573036], [4.126267, 1.191407, 11.549589], [4.126267, 1.191407, 19.526142], [1.719733, 4.654593, 4.403517], [1.719733, 4.654593, 12.38007], [1.719733, 4.654593, 20.356623], [4.642733, 4.114407, 3.573036], [4.642733, 4.114407, 11.549589], [4.642733, 4.114407, 19.526142], [5.253799, 5.642044, 5.982415], [5.253799, 5.642044, 13.958968], [3.515201, 2.719044, 5.982415], [3.515201, 2.719044, 13.958968], [3.515201, 2.719044, 21.935521], [-0.0, -0.0, -0.0], [-0.0, -0.0, 7.976553], [-0.0, -0.0, 15.953106], [2.923, 2.923, 7.976553], [2.923, 2.923, 15.953106], [-0.0, -0.0, 3.988277], [-0.0, -0.0, 11.96483], [-0.0, -0.0, 19.941383], [2.923, 2.923, 3.988277], [2.923, 2.923, 11.96483], [2.923, 2.923, 19.941383], [2.96882, 5.59788, 1.994138], [2.96882, 5.59788, 9.970691], [2.96882, 5.59788, 17.947244], [5.80018, 2.67488, 1.994138], [5.80018, 2.67488, 9.970691], [5.80018, 2.67488, 17.947244], [2.87718, 0.24812, 5.982415], [2.87718, 0.24812, 13.958968], [0.04582, 3.17112, 5.982415], [0.04582, 3.17112, 13.958968], [0.04582, 3.17112, 21.935521], [1.268742, 1.652184, 23.687709], [1.268742, 1.652184, 31.946123], [1.268742, 1.652184, 40.204537], [4.191742, 1.270816, 24.312539], [4.191742, 1.270816, 32.570953], [4.191742, 1.270816, 40.829367], [4.191742, 1.270816, 0.312415], [1.654258, 4.575184, 23.687709], [1.654258, 4.575184, 31.946123], [1.654258, 4.575184, 40.204537], [4.577258, 4.193816, 24.312539], [4.577258, 4.193816, 32.570953], [4.577258, 4.193816, 40.829367], [4.577258, 4.193816, 0.312415], [0.409885, 0.046191, 26.064727], [0.409885, 0.046191, 34.323141], [0.409885, 0.046191, 42.581555], [2.513115, 2.969191, 26.064727], [2.513115, 2.969191, 34.323141], [2.513115, 2.969191, 42.581555], [1.268742, 1.652184, 28.441746], [1.268742, 1.652184, 36.70016], [1.268742, 1.652184, 44.958574], [4.191742, 1.270816, 27.816916], [4.191742, 1.270816, 36.07533], [4.191742, 1.270816, 44.333744], [1.654258, 4.575184, 28.441746], [1.654258, 4.575184, 36.70016], [1.654258, 4.575184, 44.958574], [4.577258, 4.193816, 27.816916], [4.577258, 4.193816, 36.07533], [4.577258, 4.193816, 44.333744], [5.436115, 5.799809, 21.93552], [5.436115, 5.799809, 30.193934], [5.436115, 5.799809, 38.452348], [5.436115, 5.799809, 46.710762], [3.332885, 2.876809, 30.193934], [3.332885, 2.876809, 38.452348], [3.332885, 2.876809, 46.710762], [-0.0, -0.0, 24.000124], [-0.0, -0.0, 32.258538], [-0.0, -0.0, 40.516952], [2.923, 2.923, 24.000124], [2.923, 2.923, 32.258538], [2.923, 2.923, 40.516952], [2.923, 2.923, 0.0], [-0.0, -0.0, 28.129331], [-0.0, -0.0, 36.387745], [-0.0, -0.0, 44.646159], [2.923, 2.923, 28.129331], [2.923, 2.923, 36.387745], [2.923, 2.923, 44.646159], [2.966443, 5.772913, 26.064727], [2.966443, 5.772913, 34.323141], [2.966443, 5.772913, 42.581555], [5.802557, 2.849913, 26.064727], [5.802557, 2.849913, 34.323141], [5.802557, 2.849913, 42.581555], [2.879557, 0.073087, 21.93552], [2.879557, 0.073087, 30.193934], [2.879557, 0.073087, 38.452348], [2.879557, 0.073087, 46.710762], [0.043443, 2.996087, 30.193934], [0.043443, 2.996087, 38.452348], [0.043443, 2.996087, 46.710762]]}, "structure_after_relaxing_A": {"symbols": ["O", "O", "O", "O", "O", "O", "O", "O", "O", "O", "O", "O", "O", "O", "O", "O", "O", "O", "O", "O", "O", "O", "O", "O", "O", "O", "O", "O", "O", "O", "O", "O", "O", "Sc", "Sc", "Sc", "Sc", "Sc", "Sc", "Sc", "Sc", "Sc", "Sc", "Sc", "La", "La", "La", "La", "La", "La", "La", "La", "La", "La", "La", "O", "O", "O", "O", "O", "O", "O", "O", "O", "O", "O", "O", "O", "O", "O", "O", "O", "O", "O", "O", "O", "O", "O", "O", "O", "O", "O", "O", "O", "O", "O", "O", "O", "O", "O", "O", "O", "O", "O", "Zr", "Zr", "Zr", "Zr", "Zr", "Zr", "Zr", "Zr", "Zr", "Zr", "Zr", "Zr", "Zr", "Pb", "Pb", "Pb", "Pb", "Pb", "Pb", "Pb", "Pb", "Pb", "Pb", "Pb", "Pb", "Pb"], "cell": [[5.846, 0.0, 0.0], [0.0, 5.846, 0.0], [0.0, 0.0, 48.775366]], "positions": [[1.175279, 1.780589, 48.547737], [1.203267, 1.731593, 7.561312], [1.197588, 1.734756, 15.534143], [4.126267, 1.191407, 8.391794], [4.115128, 1.18233, 16.358309], [1.748648, 4.675512, 48.545148], [1.719733, 4.654593, 7.561312], [1.718878, 4.6554, 15.54145], [4.642733, 4.114407, 8.391794], [4.636847, 4.118362, 16.371617], [0.564184, 0.190878, 2.00617], [0.592201, 0.203956, 9.970691], [0.586708, 0.202023, 17.942127], [2.364545, 3.106831, 1.998999], [2.330799, 3.126956, 9.970691], [2.345713, 3.117962, 17.943615], [1.200129, 1.739545, 4.398496], [1.203267, 1.731593, 12.38007], [1.11041, 1.801266, 20.277476], [4.122217, 1.19439, 3.585314], [4.126267, 1.191407, 11.549589], [4.136996, 1.225685, 19.497801], [1.728884, 4.660301, 4.389509], [1.719733, 4.654593, 12.38007], [1.650832, 4.600973, 20.280323], [4.641323, 4.112401, 3.594012], [4.642733, 4.114407, 11.549589], [4.617022, 4.13536, 19.558811], [5.2547, 5.641584, 5.986497], [5.253799, 5.642044, 13.958968], [3.515363, 2.718031, 5.988185], [3.515201, 2.719044, 13.958968], [3.458828, 2.955612, 21.979024], [0.014329, -0.008793, -0.019175], [0.0, 0.0, 7.976553], [-0.005268, 0.005646, 15.952436], [2.923, 2.923, 7.976553], [2.923712, 2.916499, 15.952295], [-0.00715, 0.001232, 3.989268], [0.0, 0.0, 11.96483], [-0.012231, 0.025557, 19.924623], [2.933743, 2.923706, 4.008711], [2.923, 2.923, 11.96483], [2.899302, 2.869943, 19.938222], [2.95, 5.600413, 2.005248], [2.96882, 5.59788, 9.970691], [2.96401, 5.579147, 17.944568], [5.801282, 2.677184, 1.998263], [5.80018, 2.67488, 9.970691], [5.802954, 2.691771, 17.958815], [2.878924, 0.245691, 5.986184], [2.87718, 0.24812, 13.958968], [0.046553, 3.171871, 5.985273], [0.04582, 3.17112, 13.958968], [0.020782, 3.190045, 21.870083], [1.199874, 1.708998, 23.617277], [1.268742, 1.652184, 31.946123], [1.280324, 1.643124, 40.219173], [4.168605, 1.271569, 24.33369], [4.191742, 1.270816, 32.570953], [4.190997, 1.27213, 40.803924], [4.178318, 1.296817, 0.452947], [1.560286, 4.507849, 23.599706], [1.654258, 4.575184, 31.946123], [1.657963, 4.576693, 40.194115], [4.563288, 4.19289, 24.293872], [4.577258, 4.193816, 32.570953], [4.574489, 4.196186, 40.797342], [4.562369, 4.193347, 0.465257], [0.408474, -0.145098, 26.058373], [0.409885, 0.046191, 34.323141], [0.406621, -0.15079, 42.579822], [2.537702, 3.065787, 26.0614], [2.513115, 2.969191, 34.323141], [2.55938, 3.096932, 42.579883], [1.290322, 1.632737, 28.423224], [1.268742, 1.652184, 36.70016], [1.272453, 1.661509, 44.902735], [4.192495, 1.273721, 27.844354], [4.191742, 1.270816, 36.07533], [4.208741, 1.296094, 44.379039], [1.636778, 4.561773, 28.454298], [1.654258, 4.575184, 36.70016], [1.661132, 4.579342, 44.947636], [4.549323, 4.223803, 27.809781], [4.577258, 4.193816, 36.07533], [4.571356, 4.206311, 44.335462], [5.403288, 5.658584, 21.981929], [5.453048, 5.721804, 30.189146], [5.436115, 5.799809, 38.452348], [5.476567, 5.662162, 46.704065], [3.3405, 2.97811, 30.19324], [3.332885, 2.876809, 38.452348], [3.329375, 3.096852, 46.710692], [-0.021702, 0.074025, 23.994427], [0.0, 0.0, 32.258538], [-0.013974, 0.030503, 40.516254], [2.912286, 2.9043, 23.98238], [2.923, 2.923, 32.258538], [2.925451, 2.908257, 40.502287], [2.896398, 2.868677, -0.036404], [0.001528, 0.043397, 28.128241], [0.0, 0.0, 36.387745], [-0.013649, 0.049916, 44.664629], [2.917642, 2.903158, 28.129709], [2.923, 2.923, 36.387745], [2.916464, 2.880703, 44.629417], [2.977571, 5.702581, 26.100456], [2.966443, 5.772913, 34.323141], [2.902365, 5.659021, 42.580047], [5.796717, 3.0854, 26.048338], [5.802557, 2.849913, 34.323141], [5.788654, 3.06084, 42.586933], [2.851658, -0.005117, 21.858966], [2.870653, -0.01628, 30.18708], [2.879557, 0.073087, 38.452348], [2.879105, -0.149522, 46.703779], [0.026281, 3.069819, 30.200372], [0.043443, 2.996087, 38.452348], [0.008039, 3.119985, 46.687377]]}}, "run_times": ["r²SCAN relaxation of a strained layer in the DFT code, 4 runs (20 atoms): 27 to 74 s each on 16 vCPUs (AMD EPYC, Intel Xeon).", "r²SCAN bands and permittivity of a strained layer in the DFT code, 2 runs (20 atoms): 67 to 106 s each on 16 vCPUs (AMD EPYC, Intel Xeon).", "r²SCAN, HSE06, dielectric-dependent hybrid and spin–orbit levels of a strained layer in the DFT code, 2 runs (20 atoms): 105 to 291 s each on 16 vCPUs (AMD EPYC, Intel Xeon).", "r²SCAN relaxation of the superlattice (120 atoms): 304 s on 16 vCPUs (AMD EPYC)."]}